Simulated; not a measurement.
{"formula": "V5Si3", "space_group": "P6_3/mcm", "property": "pair of antisites", "of": {"defect": "Si and V on each other's sites", "charge": 0}, "method": {"name": "r²SCAN supercell, relaxed in a fixed cell", "program": "dft", "known_error": "It wasn't checked against measurement; in our tests larger cells changed it by up to 0.52 eV, and may change it by more where the two atoms aren't neighbours or leave their sites."}, "notes": ["Those differ slightly, which adds to the error of any difference between the runs, and can by itself fail a check.", "An element's sites are numbered in the order in which the structure lists them.", "The remaining notes are on the crystal's structure and ground state.", "A real form can lie above another if it is made at high pressure or temperature. DFT can also misrank two forms, as r²SCAN puts rutile above anatase, and hcp Co above bcc.", "r²SCAN can give a metal moments that are too large, or that the real one lacks, and can choose the wrong order."], "caution": "The crystal's structure or ground state is in some doubt; see the notes after the results.", "values": {"energy_to_exchange_two_nearby_atoms_eV": null}, "structure": {"cell": {"a": 7.106, "c": 4.802}, "sites": [["V", "4d", "1/3", "2/3", 0], ["V", "6g", 0.2463, 0, 0.25], ["Si", "6g", 0.6047, 0, 0.25]], "relaxed_in": "r²SCAN", "starting_structure": "a calculated one from the Materials Project"}, "ground_state": {"method": "r²SCAN", "program": "dft", "energy_above_hull_meV_per_atom": 45, "magnetic_order": "ferrimagnetic", "kind_of_order_is_decided_in_this_method": false}, "notes_on_the_results": {"notes": ["Its energy isn't settled. It changes the moments of atoms over 5.1 Å away by up to 1.2 μB, so the supercell has left the crystal's magnetic state. In a supercell of 96 atoms that repeats every 9.6 Å, the calculation gave 3.01 eV for the exchange of Si–V2 (2.46 Å). The cell's net moment changed by −3.96 μB. A lone swap's energy in this crystal may be very different, so nothing here counts as a value. A learned potential (PET-OMat) gave DFT its first guess.", "The remaining notes are on the crystal's structure and ground state.", "The crystal lies 45 meV per atom above another structure of this formula, a measured one (COD 1539602) in space group I4/mcm.", "The magnetic order is undecided, since the lowest states are too close to rank with confidence."]}, "run_times": {"this_property": ["The learned potential PET-OMat, relaxations of a supercell with an antisite pair (96 atoms, 4 defect positions): 59 s on 16 vCPUs (Intel Xeon).", "r²SCAN relaxation in a fixed cell, 3 runs (96 atoms, 3×3×3 k-mesh, spin-polarised): from 80 min (5 steps) to 3.9 h (6 steps) on 16 vCPUs (AMD EPYC), summing to 7.9 h.", "r²SCAN single point, 4 runs (96 atoms, 3×3×3 k-mesh, spin-polarised): 20 to 53 min each on 16 vCPUs (AMD EPYC), summing to 2.2 h.", "r²SCAN single point, 6 runs (spin-polarised): from 22 s (16 atoms, 900 k-points) to 9.7 min (96 atoms, 3×3×3 k-mesh) on 16 vCPUs (AMD EPYC), summing to 35 min.", "r²SCAN single point (16 atoms, 162 k-points, spin-polarised): 25 s on 4 vCPUs (AMD EPYC).", "r²SCAN single point (96 atoms, 150 k-points, spin-polarised): 23 min on 32 vCPUs (AMD EPYC).", "r²SCAN relaxation in a fixed cell, 3 runs (96 atoms, 3×3×3 k-mesh, spin-polarised): from 7.2 min (6 steps) to 14 min (5 steps) on 16 vCPUs (AMD EPYC), summing to 30 min.", "Together these used 192 vCPU-hours.", "Its runs, timed or not, include those on the perfect crystal."]}}